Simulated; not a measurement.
{"formula": "C8H16Au2N8Pt", "space_group": "P-1", "property": "refractive index and optical absorption", "method": {"name": "r²SCAN+rVV10 by independent particles, moved to HSE06's gap, without excitons, local fields, phonons or spin–orbit coupling", "program": "dft", "known_error": "In our tests on three crystals of molecules or rare-gas atoms the refractive index was 6 to 9% too high, partly because their relaxed cells are denser than the measured ones."}, "notes": ["If p, d or f levels of Pt and Au form a band edge, spin–orbit coupling mixes them, which can shrink the spread between polarisations.", "The onsets rest on HSE06's gap, which is too narrow in such crystals, and leave out excitons, which lower a real edge and so take back much of that error, or reverse it. In our two tests, that gap lay 0.3 and 0.4 eV above the measured edge of absorption.", "The remaining notes are on the crystal's structure and ground state.", "With spin–orbit coupling a gap in r²SCAN+rVV10 is usually too narrow, so it needn't be nearer the real one than the gap without."], "caution": "Some of these results are doubtful; see the notes after them.", "structure": {"cell": {"a": 6.246, "b": 6.871, "c": 8.928, "alpha": 87.69, "beta": 78.49, "gamma": 74.81}, "sites": [["Pt", "1a", 0, 0, 0], ["Au", "1d", 0.5, 0, 0], ["Au", "1h", 0.5, 0.5, 0.5], ["C", "2i", 0.0435, 0.8165, 0.2964], ["C", "2i", 0.1545, 0.9998, 0.6725], ["C", "2i", 0.3367, 0.3523, 0.3975], ["C", "2i", 0.403, 0.2781, 0.9279], ["N", "2i", 0.0674, 0.7497, 0.136], ["N", "2i", 0.1113, 0.8518, 0.7926], ["N", "2i", 0.2384, 0.2688, 0.336], ["N", "2i", 0.3369, 0.4402, 0.8836], ["H", "2i", -0.0136, 0.793, 0.768], ["H", "2i", 0.0208, 0.6956, 0.3756], ["H", "2i", 0.0463, 0.3322, 0.8683], ["H", "2i", 0.1738, 0.936, 0.559], ["H", "2i", 0.1998, 0.8553, 0.3045], ["H", "2i", 0.2238, 0.6558, 0.0983], ["H", "2i", 0.2494, 0.7328, 0.793], ["H", "2i", 0.3122, 0.0364, 0.6797]], "relaxed_in": "r²SCAN+rVV10", "starting_structure": "a measured one from the Crystallography Open Database"}, "values": {"refractive_index_at_long_wavelengths": 1.89, "electronic_permittivity": 3.59, "refractive_index_at_589_nm": 2.01, "refractive_index_at_589_nm_by_polarisation": {"at 23° from c": 1.79, "at 23° from b": 1.88, "at 7° from a": 2.35}, "birefringence_at_long_wavelengths": 0.315, "birefringence_at_589_nm": 0.56, "abbe_number": 5.3, "onset_of_direct_absorption_at_1_per_μm_eV": 2.76, "onset_above_band_gap_eV": 0.03, "onset_of_direct_absorption_at_10_per_μm_eV": 2.79, "direct_absorption_at_589_nm_per_μm": 0, "efficiency_of_an_ideal_solar_cell_0.5_μm_thick_by_direct_absorption_percent": 7.7}, "ground_state": {"method": "r²SCAN+rVV10", "program": "dft", "energy_above_hull_meV_per_atom": 173, "magnetic_order": "none"}, "notes_on_the_results": {"notes": ["Every transition is moved up by 0.76 eV, which makes the least direct gap 2.76 eV, as in HSE06. The band gap in HSE06 is 2.73 eV, and without phonons nothing is absorbed between the two.", "The transition across r²SCAN+rVV10's least direct gap, at Γ, is allowed: its Kane energy 2|p|²/m is 3.42 eV, as a mean over polarisations.", "Some polarisation reaches 1 per μm at 2.76 eV, and at 5.41 eV all of them do, a spread of 2.65 eV. The first polarisation lies at 3° from a and the last at 40° from b, 81° apart.", "Up to 10 eV, the mean ε₂, smoothed by 0.1 eV, has peaks of 3.7 at 2.9 eV and 5.0 at 6.6 eV.", "The mean indices, the absorption, its onsets and the efficiency are from n and k averaged over the three principal polarisations, whose permittivities are the eigenvalues of the complex tensor. The electronic permittivity is the mean of those eigenvalues in the static limit, and so needn't be the mean index squared.", "Sunlight (AM1.5G) offers 3.7 mA/cm² above the band gap of 2.73 eV, of which a film 500 nm thick on a mirror, with no reflection at its front, absorbs 3.4. With only the radiative loss of a perfect absorber with that gap, a film's efficiency would be 7.7%.", "Spin–orbit coupling, which is left out, narrows the least direct gap by 0.20 eV, and may move the onsets by as much. The Abbe number would be lower, with the edge so near to blue light.", "The remaining notes are on the crystal's structure and ground state.", "In our tests on crystals of molecules, so narrow a gap in r²SCAN+rVV10 was typically 25 to 40% narrower than HSE06's."]}, "run_times": {"this_property": ["HSE06 single point with band energies (35 atoms, 32 k-points, bands at 3 k-points): 41 s on 16 vCPUs (Intel Xeon).", "r²SCAN+rVV10 single point with independent-particle optics (35 atoms, 60 k-points, 164 bands, k·p interpolation between the k-points): 56 s on 16 vCPUs (Intel Xeon).", "r²SCAN+rVV10 single point with independent-particle optics (35 atoms, 60 k-points, 1 k-point for the optics, 51 empty bands): 34 s on 16 vCPUs (Intel Xeon).", "Together these used 35 vCPU-minutes."]}}